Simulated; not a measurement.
{"title": "HCl breaking its H–Cl bond, on bare CoSi₂(111), ending in a Si–Co–Si trilayer", "sort": "an etchant's dissociation", "process": "chemical etching, by neutral molecules or atoms in a vacuum, with no ions, light or solvent", "equation": "the surface + HCl(g) → Cl (on 1 Si) + H (on 1 Co and 1 Si)", "notation": "A star marks an atom that is bound to the rest of the solid, a dot a dangling bond, and (g) one molecule or atom in the gas.", "surface": "bare CoSi₂(111), ending in a Si–Co–Si trilayer.", "molecules": ["HCl, hydrogen chloride"], "series": [{"series": "A molecule breaks one of its bonds on a bare surface (the surface: bare CoSi₂(111), ending in a Si–Co–Si trilayer)", "what_changes": "the etchant", "here": "HCl"}, {"series": "A molecule breaks one of its bonds on a bare surface (the etchant: HCl)", "what_changes": "the surface and its site", "here": "bare CoSi₂(111), ending in a Si–Co–Si trilayer"}], "method": {"slab": "The slab was cut from the bulk crystal, with 3 Si–Co–Si trilayers. The lowest is held at the bulk's places. For this record DFT relaxed all but the 27 held atoms of the slab's 81 (Co₂₇Si₅₄), in a periodic cell of 11.26 by 11.26 Å at 120° (1.10 nm²) that is 25 Å high.", "dft": "Plane-wave PAW DFT, with a cutoff of 510 eV (around which the plane waves fade out), a 3×3 mesh of k-points shifted from Γ by 0.5 and 0.5 of a step, Gaussian smearing of 0.2 eV and a dipole correction. Each gas is one molecule in a box, at the same cutoff. Structures were converged on r²SCAN+rVV10's own forces, to 0.03 eV/Å unless a doubt says otherwise, by our optimiser, in which a learned potential only chooses the next point. Each energy is then a single point with a search for lower electronic states, magnetic ones included. The values in rev-vdW-DF2 and RPBE are such single points on r²SCAN+rVV10's structures, and not those methods' own minima or saddles. RPBE has no dispersion term, so can put a state that dispersion binds, as it does a large adsorbed molecule, far too high.", "search": "Paths were searched with the potential PET-MAD (PET-MAD-S 1.6, learned from r²SCAN without spin), with D3(BJ) added. From 4 choices of reacting atoms it relaxed 99 poses with the bonds half made, tried to climb from 8 of them to saddles, and drove the bonds from 10 other starts, and found 13 paths, repeats included. The choices were of these sorts: with Cl drawn to Co and H to Si; with Cl drawn to Si and H to Co; with Cl drawn to Si and H to Si; with Cl drawn to Co and H to Co. 6 of the lowest paths were then tried in DFT. The record gives one that runs downhill from the gas if there is one, and otherwise the lowest, preferring those without side reactions. Each saddle has a negative curvature in DFT, and was followed down on both sides. A lower path, or another reaction altogether, may exist. Any barrier between the gas and the path's start wasn't searched for in DFT. Beside those counts, a second search from 28 new starts, with another learned potential, offered DFT two further paths. The path that is given came from it. The lowest product was sought from poses of the whole gas, and then by 397 relaxations in another learned potential, with the fragments set down at random sites or as in like cases' products. DFT relaxed 4 of the forms that those searches gave. The times that are listed leave out those searches' runs on the potentials.", "zero_point_terms": "They are harmonic, from the vibrations of 10 atoms at and around the reacting bonds, with all the others held.", "warnings": "The optimiser's points go through the program's interface for dynamics, which can warn of a trajectory's energy whenever the search jumps to an unrelated structure. A real change of electronic state at a given structure shows against its single point, and is then listed as a doubt."}, "known_errors": ["This sort of step hasn't been checked against measurements. Where 17 saddles from the same search were set against experiments, mostly for small molecules on silicon and metals, r²SCAN+rVV10's energy from the gas was off by 0.38 eV on average (70% of their mean size), and too low in 16. In a related check of 14 measured bonds of H, O, Cl and I atoms to metals, r²SCAN+rVV10 overbound by a mean 12% (28% in the four with a halogen), where RPBE erred by 5%.", "In a random 44 steps with a whole barrier, a harder search from another seed moved that by a mean 0.04 eV (3%), and lowered no highest saddle by over 0.05 eV, but in two it found only a barrier 0.3 or 0.5 eV (5 or 48%) higher. Of eight with a partial or stray path, it lowered one by 1.05 eV (75% of those barriers' mean). Of 11 with no barrier, it gave a saddle in one. ", "Energies are electronic ones, extrapolated to no smearing, with no zero-point, thermal or entropy terms and no spin–orbit coupling. They hold for this slab and coverage, and the slab's size wasn't varied for this case."], "reacting_bonds": {"mechanism_searched": "One H–Cl bond parts. The halves were drawn towards open atoms of the surface, but are free to end anywhere, or to part further.", "site_and_mechanism": "with Cl drawn to Co and H to Si", "bonds_to_break": ["Cl82–H83"], "pairs_that_the_search_drew_together": ["Co64–Cl82", "Si73–H83"]}, "outcome": "One saddle was found on the path. The lowest product found is Cl (on 1 Co and 1 Si) + H (on 1 Co and 1 Si).", "values": [{"quantity": "barrier", "definition": "The energy of the saddle less that of the path's start.", "eV": {"r²SCAN+rVV10": 0.19, "rev-vdW-DF2": 0.25, "RPBE": 0.44}, "agreement": "The slab's 2 methods with dispersion span 0.06 eV, or 32% of r²SCAN+rVV10's value.", "zero_point_term_to_add_eV": {"r²SCAN+rVV10": -0.08}}, {"quantity": "saddle's energy from the gas", "definition": "The energy of the saddle less that of the reactants apart. It's negative where the saddle lies below the gas's level.", "eV": {"r²SCAN+rVV10": -0.02, "rev-vdW-DF2": 0.04, "RPBE": 0.44}, "agreement": "The slab's 2 methods with dispersion lie on both sides of zero, and span 0.06 eV.", "zero_point_term_to_add_eV": {"r²SCAN+rVV10": -0.05}}, {"quantity": "reverse barrier", "definition": "The energy of the saddle less that of the path's end.", "eV": {"r²SCAN+rVV10": 1.66, "rev-vdW-DF2": 1.42, "RPBE": 1.35}, "agreement": "The slab's 2 methods with dispersion span 0.24 eV, or 14% of r²SCAN+rVV10's value.", "zero_point_term_to_add_eV": {"r²SCAN+rVV10": -0.11}}, {"quantity": "adsorption energy", "definition": "The energy of the path's start less that of the reactants apart. It's negative where the gas binds, before it reacts. Only places near the reacting sites were searched.", "eV": {"r²SCAN+rVV10": -0.21, "rev-vdW-DF2": -0.21, "RPBE": 0.0}, "agreement": "The slab's 2 methods with dispersion agree on the sign, and span 0.00 eV, or 0% of r²SCAN+rVV10's value.", "zero_point_term_to_add_eV": {"r²SCAN+rVV10": 0.02}}, {"quantity": "reaction energy", "definition": "The energy of the path's end less that of the reactants apart. It's negative where the step releases energy. The product is the minimum in which this path ends, and may not be the lowest.", "eV": {"r²SCAN+rVV10": -1.69, "rev-vdW-DF2": -1.38, "RPBE": -0.91}, "agreement": "The slab's 2 methods with dispersion agree on the sign, and span 0.31 eV, or 18% of r²SCAN+rVV10's value. RPBE, without dispersion, has the same sign as r²SCAN+rVV10.", "zero_point_term_to_add_eV": {"r²SCAN+rVV10": 0.05}}, {"quantity": "reaction energy to the lowest product found", "definition": "The energy of the same bond's splitting, to the lowest product of a separate search over sites and conformers, which a learned potential proposed and DFT relaxed. No path to that product was calculated. This case's series take this value. In it Cl82 is bonded to Si73 and Co64; H83 is bonded to Co65 and Si79.", "eV": {"r²SCAN+rVV10": -1.81, "rev-vdW-DF2": -1.5, "RPBE": -1.0}, "agreement": "The slab's 2 methods with dispersion agree on the sign, and span 0.31 eV, or 17% of r²SCAN+rVV10's value. RPBE, without dispersion, has the same sign as r²SCAN+rVV10."}], "rate_constants": {"about": "log₁₀ of rates in s⁻¹ over one saddle at one site, by harmonic transition-state theory. Each takes its method's energies, and r²SCAN+rVV10's quantum vibrations of the atoms that the zero-point terms cover, with those under 50 cm⁻¹ raised to that. The spread is that of the methods with dispersion. It isn't the whole error, since tunnelling, other paths, anharmonic motion and the other atoms' entropy are left out. None is given where a barrier is too low for the theory, or from a molecule that the method binds by under 3kT. They haven't been checked against measurements, and aren't rates of growth or etching.", "tables": [{"of": "From the gas over the saddle. It's for a free site and an ideal gas at 1 Torr, and holds while adsorbed molecules mostly desorb again. None is given where they would mostly fill the site.", "rates": [{"celsius": 25, "log10_per_second": {"r²SCAN+rVV10": 4.3, "rev-vdW-DF2": 3.3, "RPBE": -3.5}, "spread_in_decades": 1.0}, {"celsius": 250, "log10_per_second": {"r²SCAN+rVV10": 3.9, "rev-vdW-DF2": 3.3, "RPBE": -0.6}, "spread_in_decades": 0.6}, {"celsius": 600, "log10_per_second": {"r²SCAN+rVV10": 3.8, "rev-vdW-DF2": 3.4, "RPBE": 1.1}, "spread_in_decades": 0.4}]}, {"of": "From the path's start over the saddle. The molecule can desorb instead, so this doesn't rank gases by how readily they react.", "rates": [{"celsius": 25, "log10_per_second": {"r²SCAN+rVV10": 10.2, "rev-vdW-DF2": 9.1, "RPBE": null}, "spread_in_decades": 1.1}, {"celsius": 250, "log10_per_second": {"r²SCAN+rVV10": 10.9, "rev-vdW-DF2": 10.3, "RPBE": null}, "spread_in_decades": 0.6}]}, {"of": "Backwards from the path's end over the saddle.", "rates": [{"celsius": 25, "log10_per_second": {"r²SCAN+rVV10": -13.4, "rev-vdW-DF2": -9.2, "RPBE": -8.1}, "spread_in_decades": 4.2}, {"celsius": 250, "log10_per_second": {"r²SCAN+rVV10": -1.7, "rev-vdW-DF2": 0.7, "RPBE": 1.3}, "spread_in_decades": 2.4}, {"celsius": 600, "log10_per_second": {"r²SCAN+rVV10": 4.5, "rev-vdW-DF2": 6.0, "RPBE": 6.3}, "spread_in_decades": 1.5}]}]}, "states": {"about": "All of these are r²SCAN+rVV10's, unless a key names another method. An atom's number is its place in the cell, and a bonded neighbour is any atom within about 1.3 times the sum of the covalent radii, which at a saddle can be a mere contact. Energies count from the surface before the step, with any arriving gas far away. An imaginary wavenumber is from DFT's curvature along a direction that the optimiser's model gave, so its size is a lower limit. Stiff vibrations are the harmonic ones above 1300 cm⁻¹, of the atoms around the reacting bonds alone. Bader's charges are left out where their basins were doubtful, and on a slab with covalent bonds between like atoms, where their signs can mislead. Löwdin's are on another scale, and are too positive by the electrons that their orbitals miss, as their mean shows. Where a molecule has no bound empty level, its LUMO is a state of its box. A d band's centre is taken from 10 eV below the Fermi level to 5 eV above. The dipole is the whole cell's, and is positive where its positive end is on top.", "in_order": [{"state": "the surface before the step", "is": "a minimum", "bonded_neighbours_Å": {"Co64": "Si75 2.26, Si81 2.27, Si73 2.27, Si48 2.30, Si61 2.30, Si63 2.31, Si55 2.31", "Si73": "Co65 2.26, Co68 2.26, Co64 2.27, Si56 2.60, Si61 2.60, Si55 2.61"}, "loewdin_charges_e": {"Co64": 0.38, "Si73": -0.08, "mean of all atoms": 0.12}, "work_function_eV": 5.33, "d_band_centres_from_the_fermi_level_eV": {"Co64": -1.5}, "dipole_e_Å": -0.06}, {"state": "the arriving gas", "is": "a molecule of HCl", "lengths_Å": {"Cl82–H83": 1.28}, "stiff_vibrations_per_cm": [2972], "bonded_neighbours_Å": {"Cl82": "H83 1.28", "H83": "Cl82 1.28"}, "loewdin_charges_e": {"Cl82": -0.19, "H83": 0.28, "mean of all atoms": 0.05}, "homo_lumo_gap_eV": {"r²SCAN+rVV10": 7.77}}, {"state": "the path's start", "is": "a minimum", "energy_eV": -0.21, "lengths_Å": {"Cl82–H83": 1.3, "Co64–Cl82": 4.03, "Si73–H83": 2.92}, "stiff_vibrations_per_cm": [2676], "bonded_neighbours_Å": {"Co64": "Si75 2.26, Si81 2.26, Si73 2.27, Si48 2.30, Si61 2.31, Si63 2.31, Si55 2.31", "Si73": "Co65 2.26, Co68 2.26, Co64 2.27, Si56 2.60, Si61 2.60, Si55 2.61", "Cl82": "H83 1.30", "H83": "Cl82 1.30"}, "loewdin_charges_e": {"Co64": 0.37, "Si73": -0.08, "Cl82": -0.2, "H83": 0.22, "mean of all atoms": 0.11}, "work_function_eV": 5.72, "dipole_e_Å": -0.3}, {"state": "the saddle", "is": "a saddle", "energy_eV": -0.02, "lengths_Å": {"Cl82–H83": 1.43, "Co64–Cl82": 3.37, "Si73–H83": 2.74}, "imaginary_wavenumber_per_cm": 405, "bonded_neighbours_Å": {"Co64": "Si75 2.26, Si73 2.26, Si81 2.29, Si61 2.30, Si63 2.30, Si48 2.30, Si55 2.30", "Si73": "Co68 2.26, Co65 2.26, Co64 2.26, Si61 2.59, Si56 2.60, Si55 2.61", "Cl82": "H83 1.43, Si81 2.57", "H83": "Cl82 1.43"}, "loewdin_charges_e": {"Co64": 0.34, "Si73": -0.09, "Cl82": -0.12, "H83": 0.16, "mean of all atoms": 0.11}, "work_function_eV": 5.29, "dipole_e_Å": -0.05, "other_bonds_since_the_reactants": "Si81–Cl82 formed"}, {"state": "the path's end", "is": "a minimum", "energy_eV": -1.69, "lengths_Å": {"Cl82–H83": 3.14, "Co64–Cl82": 3.64, "Si73–H83": 1.72}, "stiff_vibrations_per_cm": [1592], "bonded_neighbours_Å": {"Co64": "H83 1.59, Si75 2.27, Si73 2.27, Si81 2.28, Si63 2.30, Si55 2.32, Si61 2.32, Si48 2.34", "Si73": "H83 1.72, Co68 2.23, Co65 2.24, Co64 2.27, Si61 2.60, Si56 2.62, Si55 2.64", "Cl82": "Si81 2.09", "H83": "Co64 1.59, Si73 1.72"}, "loewdin_charges_e": {"Co64": 0.39, "Si73": 0.0, "Cl82": -0.21, "H83": -0.07, "mean of all atoms": 0.11}, "work_function_eV": 5.36, "dipole_e_Å": -0.09, "other_bonds_since_the_reactants": "Co64–H83 and Si81–Cl82 formed"}]}, "structures": {"about": "Positions in Å of the reacting groups and the atoms that hold them, with the vacuum along +z. The minima and saddles are r²SCAN+rVV10's. The slab is periodic in its plane, so two bonded atoms may be printed a cell apart.", "the path's start": "Si48 0.01 6.50 10.64; Si55 1.89 7.58 12.14; Si56 0.01 10.83 12.14; Si61 -1.87 7.58 12.14; Si63 0.01 4.33 12.14; Co64 0.01 6.50 12.94; Co65 -1.87 9.75 12.93; Co68 1.89 9.75 12.93; Si73 0.01 8.67 13.59; Si75 1.88 5.41 13.59; Si81 -1.87 5.41 13.58; Cl82 -0.36 6.76 16.95; H83 -0.17 6.63 15.67", "the saddle": "Si48 0.01 6.50 10.59; Si55 1.91 7.59 12.13; Si56 0.01 10.83 12.14; Si61 -1.86 7.59 12.15; Si63 0.02 4.33 12.15; Co64 0.02 6.50 12.89; Co65 -1.86 9.74 12.94; Co68 1.89 9.75 12.94; Si73 0.02 8.66 13.57; Si75 1.89 5.42 13.57; Si81 -1.89 5.40 13.51; Cl82 -1.20 5.81 15.96; H83 -0.34 6.30 14.93", "the path's end": "Si48 0.01 6.50 10.66; Si55 1.89 7.59 12.12; Si56 0.01 10.85 12.12; Si61 -1.84 7.60 12.16; Si63 0.04 4.36 12.17; Co64 0.04 6.52 12.99; Co65 -1.84 9.75 12.96; Co68 1.88 9.74 12.95; Si73 0.02 8.70 13.62; Si75 1.92 5.40 13.59; Si81 -1.87 5.40 13.56; Cl82 -2.13 5.24 15.63; H83 0.04 7.18 14.44"}, "run_times": ["search for the step's paths with the learned potential PET-MAD and D3(BJ) (83 atoms): 602 s on 16 vCPUs (AMD EPYC).", "starts for a second search with the learned potential PET-MAD and D3(BJ) (83 atoms): 228 s on 8 vCPUs (AMD EPYC).", "searches for saddles and their ends with a learned potential, and not DFT (83 atoms): 41 s on one shared H100.", "single points on a second search's paths with the learned potential PET-MAD and D3(BJ) (83 atoms): 49 s on 4 vCPUs (AMD EPYC).", "r²SCAN+rVV10 relaxation, with the learned potential PET-MAD choosing the steps, 7 runs (81 to 83 atoms): 96 to 270 s each on 16 vCPUs (AMD EPYC, AMD EPYC 9755, Intel Xeon 6975P-C).", "r²SCAN+rVV10 single point, with a search for lower electronic states, 10 runs (81 to 83 atoms): 368 to 806 s each on 16 vCPUs (AMD EPYC, AMD EPYC 9755, Intel Xeon, Intel Xeon 6975P-C, Intel Xeon Platinum 8488C).", "r²SCAN+rVV10 relaxation of a molecule in the DFT code, with the learned potential PET-MAD choosing the steps (2 atoms): 11 s on 8 vCPUs (AMD EPYC).", "r²SCAN+rVV10 single point of a molecule in the DFT code, with a search for lower electronic states (2 atoms): 14 s on 8 vCPUs (AMD EPYC).", "r²SCAN+rVV10 search for saddles and their ends in the DFT code, with the learned potential PET-MAD choosing the steps (83 atoms): 4,318 s on 16 vCPUs (Intel Xeon Platinum 8488C).", "rev-vdW-DF2 single point, with a search for lower electronic states, 2 runs (81 to 83 atoms): 372 to 424 s each on 16 vCPUs (AMD EPYC, AMD EPYC 9755).", "RPBE single point, with a search for lower electronic states, 2 runs (81 to 83 atoms): 373 to 638 s each on 16 vCPUs (Intel Xeon, Intel Xeon Platinum 8488C).", "rev-vdW-DF2 single point of a molecule in the DFT code, with a search for lower electronic states (2 atoms): 8 s on 8 vCPUs (AMD EPYC).", "RPBE single point of a molecule in the DFT code, with a search for lower electronic states (2 atoms): 5 s on 8 vCPUs (AMD EPYC).", "rev-vdW-DF2 single points on 3 structures in the DFT code, with a search for lower electronic states (83 atoms): 620 s on 16 vCPUs (AMD EPYC).", "RPBE single points on 3 structures in the DFT code, with a search for lower electronic states (83 atoms): 813 s on 16 vCPUs (Intel Xeon).", "r²SCAN+rVV10 force constants by finite differences in the DFT code, 4 runs (81 to 83 atoms): 1,885 to 2,528 s each on 16 vCPUs (AMD EPYC 9755, Intel Xeon 6975P-C).", "r²SCAN+rVV10 force constants by finite differences in the DFT code (2 atoms): 21 s on 8 vCPUs (AMD EPYC)."]}